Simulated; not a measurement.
{"material": "amorphous Hf₆₇Zr₂₀Si₁₃ oxide", "nominal_atomic_percent": {"Hf": 22.33, "O": 66.67, "Si": 4.33, "Zr": 6.67}, "how_its_cells_were_made": "The learned potential PET-MAD-S 1.6 cooled 6 melts of about 100 atoms (starting temperature 4000 to 4500 K) at 88 to 99 K/ps, with its pressure corrected to DFT's, to 45% of their starting temperature, and then to 300 K in a few ps. VASP, in r²SCAN+rVV10 without spin, then relaxed each glass's atoms and volume at 0 K. Springs kept the hot anions from pairing. So fast a quench leaves more disorder than a real glass has, and the composition may really crystallise or unmix.", "cell": "Number 5 of 6. One cell's values scatter about the glass's.", "atoms_in_the_cell": {"Hf": 22, "O": 66, "Si": 5, "Zr": 6}, "structure": {"method": "A learned potential's quench, last relaxed in r²SCAN+rVV10 by our DFT code.", "cubic_cell_side_angstrom": 10.703, "positions_angstrom": {"Hf": [[8.95, 4.65, 5.29], [3.53, 3.38, 7.8], [3.93, 4.08, 0.68], [7.24, 1.49, 4.86], [2.17, 2.41, 4.13], [0.09, 7.53, 1.19], [5.13, 5.98, 8.23], [10.1, 0.16, 3.34], [7.07, 2.26, 1.66], [8.52, 5.56, 10.13], [10.39, 8.04, 4.66], [1.41, 1.66, 0.77], [4.22, 0.61, 9.96], [4.76, 7.41, 4.81], [9.58, 0.18, 10.41], [7.3, 3.65, 7.95], [10.57, 2.91, 8.14], [10.34, 10.55, 6.77], [7.72, 7.39, 6.52], [1.89, 5.79, 9.33], [10.26, 7.88, 8.59], [2.09, 5.53, 2.8]], "O": [[2.12, 5.05, 0.58], [10.7, 5.65, 2.16], [5.32, 4.14, 7.29], [8.93, 6.65, 4.9], [6.15, 10.63, 3.8], [2.16, 10.66, 10.2], [3.64, 9.76, 8.43], [5.37, 1.21, 1.3], [8.69, 9.62, 4.27], [7.7, 3.14, 5.89], [8.75, 4.08, 0.93], [2.55, 1.0, 2.37], [10.54, 4.23, 6.41], [5.23, 7.7, 9.38], [8.57, 0.57, 6.12], [4.35, 8.59, 3.03], [1.26, 4.29, 4.18], [0.44, 3.12, 1.73], [0.78, 6.51, 7.68], [3.94, 4.86, 9.54], [9.63, 8.42, 6.63], [3.53, 5.77, 4.47], [5.63, 6.98, 6.63], [6.95, 9.03, 7.69], [1.19, 6.79, 4.67], [0.08, 1.73, 9.89], [10.42, 8.71, 2.74], [6.25, 2.15, 8.82], [3.24, 3.58, 2.71], [6.18, 5.91, 4.15], [9.18, 10.24, 8.54], [5.85, 3.94, 1.4], [8.64, 6.98, 1.05], [7.45, 8.78, 10.37], [1.01, 9.4, 8.09], [10.65, 6.34, 10.09], [3.88, 8.92, 5.76], [9.19, 4.3, 8.83], [8.46, 7.07, 8.6], [8.68, 2.07, 8.12], [5.92, 10.41, 9.38], [4.16, 9.77, 0.77], [4.08, 5.79, 1.97], [8.01, 1.11, 0.31], [10.36, 8.9, 10.47], [3.22, 2.34, 10.62], [3.72, 1.46, 8.04], [10.69, 0.35, 1.43], [1.62, 3.9, 8.59], [5.97, 0.72, 6.37], [7.38, 9.06, 2.2], [5.96, 7.17, 1.14], [6.72, 5.14, 9.35], [8.36, 1.3, 3.1], [3.56, 0.93, 4.73], [0.4, 1.63, 4.14], [6.66, 8.31, 4.83], [6.16, 2.72, 3.62], [2.02, 7.42, 1.86], [0.42, 9.91, 5.03], [3.17, 5.76, 7.46], [0.67, 1.45, 7.09], [2.75, 3.38, 5.99], [2.37, 7.87, 9.86], [9.11, 3.95, 3.44], [7.75, 5.42, 6.77]], "Si": [[9.93, 4.17, 2.07], [6.34, 8.84, 9.19], [2.25, 9.38, 9.15], [7.33, 7.95, 1.06], [7.2, 9.36, 3.76]], "Zr": [[4.01, 7.78, 1.15], [4.32, 0.02, 2.66], [4.07, 0.01, 6.46], [5.19, 4.53, 3.39], [7.32, 0.57, 7.97], [1.67, 5.32, 6.0]]}}, "density": {"method": "The volume that VASP's r²SCAN+rVV10 gave after the learned potential's quench.", "known_error": "It was 4% from the measured density (root mean square) in 45 oxide glasses and dense films.", "g_per_cm3": 7.68}, "thermal_conductivity": {"method": "Calculated by the harmonic theory of Allen and Feldman, in r²SCAN+rVV10 without spin, by our plane-wave PAW DFT code. That relaxed the cell's atoms again at its volume, to 0.003 eV/Å, and found its force constants by perturbation theory, at 500 eV and Γ. They were interpolated to 4×4×4 wavevectors, with the long-ranged forces of the Born charges. A mode's diffusivity sums its couplings to the others by the heat flux, and we gave that sum's delta function a Gaussian's standard deviation of 1.2 meV, which is four spacings of the lower half of the modes. The modes have Bose–Einstein statistics, and the structure is frozen at every temperature. Anharmonicity, the long free paths of sound waves, any electrons' heat and a film's interfaces are left out.", "known_error": "It usually reads low, and it failed its check on films. For about 55 bulk oxide glasses at room temperature, it gave a median 0.8 of the measured value, and 0.65 to 1.1 for eight in ten. About a quarter of those were measured as diffusivities, which we multiplied by our own heat capacities. For 19 oxide and nitride films the median was 0.8 too, but that range was 0.5 to 1.6, and it predicted the changes between one laboratory's films no better than assuming none. In–Zn and In–Ga–Zn oxides read 0.45 to 0.75, and no oxide of Hf or Zr could be checked. Other temperatures are nearly unchecked, and the cold values can be much lower still, as Si₃N₄'s was at 100 K.", "at_300_k_w_per_m_k": 0.835, "along_x_y_and_z_at_300_k_w_per_m_k": [0.761, 0.868, 0.877], "by_temperature_w_per_m_k": {"100 K": 0.397, "150 K": 0.558, "200 K": 0.681, "250 K": 0.77, "300 K": 0.835, "400 K": 0.917, "500 K": 0.964, "600 K": 0.992}}, "dielectric_response": {"method": "Perturbation theory in r²SCAN+rVV10 by our DFT code, on a shifted 2×2×2 mesh, with the ions' part from the harmonic modes at Γ. One soft mode can dominate that part in a cell.", "known_error": "These weren't themselves checked against measurements. In 356 oxide cells both constants were a median 2% above those of a method in VASP, whose static constant erred by about 25% against measured oxides. That one was 1.6 to 1.8 times too high for five of nine films with much La or Zr, and only 0.4 to 0.6 of the four highest measured constants, those of Nb₂O₅, SrTa₂O₆, LaLuO₃ and a bismuth borate.", "electronic_dielectric_constant": 4.14, "static_dielectric_constant": 18.1, "mean_born_charges_e": {"Hf": 5.06, "O": -2.41, "Si": 3.58, "Zr": 4.97}}, "run_times": ["r²SCAN+rVV10 relaxation, perturbation theory with a field and Allen–Feldman sums in our DFT code (99 atoms): 766 s on 16 vCPUs (AMD EPYC)."]}